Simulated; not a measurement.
{"formula": "Ti6PtSn", "space_group": "Pm-3", "property": "relaxed structure and formation energy", "method": {"name": "r²SCAN", "program": "dft", "known_error": "On alloys and other crystals with few anions or none in our tests, it missed measured formation enthalpies by 0.05 eV per atom and volumes by 1.5% on average. Its competing phases and elements may have used any of our builds. Put on one zero, their energies agreed within 0.13 meV per atom in nine of ten, but about one magnetic run in fifty ended in another state."}, "notes": ["A learned potential took the relaxation's first steps, and DFT finished it. No distortion of lower symmetry was looked for, except any that an order of spins or orbitals brings, so the crystal may be unstable against one.", "The values with spin–orbit coupling rest on a further run, with no atom moved and the spins started along c. All the others leave it out.", "The hull is built from a list of measured and predicted phases of these elements, in the same method. Most of those were relaxed by a learned potential and then loosely by DFT, which in a few left the potential's cell as it was.", "In our tests the cohesive energies of 22 transition metals missed by 0.4 eV per atom on average, and a compound carries its elements' errors in proportion.", "The states at the Fermi level are averaged over about 0.1 eV.", "The formation energy is relative to ω-Ti (lower in r²SCAN than its usual form), fcc Pt and grey Sn.", "Our list of phases has no other structure of this formula, so none was compared.", "r²SCAN puts grey tin, the reference for Sn, about 0.1 eV per atom too far below white tin, the metal (against the real difference in Mehl et al., arXiv:2010.07168). So a metal's formation energy can be about 0.1 eV too high for each Sn atom, as our fit to measured intermetallics also finds, with a wide scatter. That changes its energy above the hull only where elemental Sn is a competing phase."], "caution": "Some of these results are doubtful; see the notes after them.", "structure": {"cell": {"a": 5.119}, "sites": [["Ti", "6f", 0.2396, 0, 0.5], ["Pt", "1a", 0, 0, 0], ["Sn", "1b", 0.5, 0.5, 0.5]], "relaxed_in": "r²SCAN", "before_relaxation": {"source": "a calculated one from the Open Quantum Materials Database", "space_group": "Pm-3", "cell": {"a": 5.111}, "sites": [["Ti", "6f", 0.2397, 0, 0.5], ["Pt", "1a", 0, 0, 0], ["Sn", "1b", 0.5, 0.5, 0.5]]}}, "values": {"formation_energy_eV_per_atom": -0.495, "energy_above_hull_meV_per_atom": 24, "cohesive_energy_eV_per_atom": 5.13, "band_gap_eV": 0.0, "states_at_fermi_level_per_eV_per_atom": 1.0, "unenhanced_sommerfeld_coefficient_mJ_per_K2_per_mol_of_atoms": 2.35, "density_g_per_cm3": 7.44, "volume_Å3_per_atom": 16.77, "magnetic_order": "ferromagnetic", "kind_of_order_is_decided_in_this_method": false, "net_moment_μB_per_formula_unit": 0.47, "formation_energy_with_spin_orbit_eV_per_atom": -0.499, "band_gap_with_spin_orbit_eV": 0.0, "states_at_fermi_level_with_spin_orbit_per_eV_per_atom": 1.01, "dimensions_of_bonding": 3, "is_polar": false, "nearest_neighbours_Å": {"Ti–Ti": 2.45, "Ti–Pt": 2.84, "Ti–Sn": 2.89}, "neighbours": {"Ti": "10 Ti (1 at 2.45, 1 at 2.67 and 8 at 3.14 Å), 2 Pt at 2.84 Å and 2 Sn at 2.89 Å", "Pt": "12 Ti at 2.84 Å [distorted icosahedron]", "Sn": "12 Ti at 2.89 Å [icosahedron]"}, "lowest_mixture_of_other_formulas": [{"formula": "Ti3Pt", "space_group": "Pm-3n", "share_of_atoms": 0.5, "formation_energy_eV_per_atom": -0.694, "structure_is_from": "the Materials Project"}, {"formula": "Ti3Sn", "space_group": "Pm-3n", "share_of_atoms": 0.5, "formation_energy_eV_per_atom": -0.344, "structure_is_by_analogy": true}], "energy_above_that_mixture_meV_per_atom": 24}, "notes_on_the_results": {"notes": ["The relaxed crystal is itself among the listed phases, one from OQMD.", "The magnetic order is undecided, since the lowest states are too close to rank with confidence. DFT often gives a metal weak moments that the real one lacks, so this one's may not be real."]}, "run_times": {"relaxation_and_ground_state": ["The learned potential PET-MAD, first guess at the structure, which DFT may not use (8 atoms): 9 s on 4 vCPUs (AMD EPYC).", "r²SCAN single point, 8 runs (8 atoms): from 7 s (432 k-points, light settings) to 25 s (432 k-points, spin-polarised, light settings) on 4 vCPUs (AMD EPYC), summing to 2.0 min.", "r²SCAN single point, 4 runs (spin-polarised): from 13 s (16 atoms, 6×6×6 k-mesh, light settings) to 51 s (16 atoms, 7×7×7 k-mesh) on 16 vCPUs (AMD EPYC), summing to 93 s.", "r²SCAN relaxation (8 atoms, 250 k-points, spin-polarised, 5 steps): 8 s on 16 vCPUs (AMD EPYC).", "r²SCAN single point with band energies (8 atoms, 686 k-points, bands at 100 k-points, spin-polarised): 13 s on 16 vCPUs (AMD EPYC).", "r²SCAN single point with density of states (8 atoms, 128 k-points, 1,024-point k-mesh for the density of states, spin-polarised): 19 s on 4 vCPUs (AMD EPYC).", "r²SCAN+SOC single point with density of states (8 atoms, 128 k-points, 1,024-point k-mesh for the density of states): 44 s on 16 vCPUs (AMD EPYC).", "Together these used 52 vCPU-minutes."]}}